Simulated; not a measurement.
{"formula": "Fr3NaCl4", "space_group": "Amm2", "property": "spin–orbit splittings at the band edges", "method": {"name": "r²SCAN with spin–orbit coupling", "program": "dft", "known_error": "In our tests on 11 semiconductors with no atom heavier than tellurium, r²SCAN's split-off energies were typically 5% under the measured ones (in Carrier and Wei, arXiv:cond-mat/0403409), while its gaps are usually too narrow, and its spin splittings have had only one test against measurement (Sakano et al., arXiv:1205.3005)."}, "notes": ["The bands, and so the gap, were made self-consistent with spin–orbit coupling, with no atom moved.", "Coordinates of k are in the reciprocal axes of the conventional cell.", "The remaining notes are on the crystal's structure and ground state.", "Nearly all the compounds of Fr from which the hull is built are copies of like elements' compounds, so a missing competing phase is likelier than usual.", "The gap of a halide in r²SCAN+rVV10 is typically 25 to 35% too narrow, by our tests.", "With spin–orbit coupling a gap in r²SCAN+rVV10 is usually too narrow, so it needn't be nearer the real one than the gap without."], "structure": {"cell": {"a": 10.777, "b": 4.334, "c": 12.833}, "sites": [["Fr", "2a", 0, 0, 0], ["Fr", "4c", 0.2606, 0, 0.231], ["Na", "2b", 0.5, 0, 0.452], ["Cl", "2a", 0, 0, 0.73], ["Cl", "2b", 0.5, 0, 0.8205], ["Cl", "4c", 0.2643, 0, 0.5114]], "relaxed_in": "r²SCAN+rVV10", "starting_structure": "a guess, made by putting other elements into another crystal's structure, with its cell estimated from like compounds, by learned potentials and a fit to DFT's volumes"}, "values": {"r²SCAN_gap_without_the_coupling_eV": 4.97, "r²SCAN_gap_with_the_coupling_eV": 4.87, "valence_top_at": "near k = (0.15, 0.06, 0)", "conduction_bottom_at": "near k = (0.01, 0, 0)", "valence_spin_splitting_meV": 27, "valence_spin_splitting_coefficient_α_eV_Å": 0.11, "conduction_spin_splitting_meV": 0, "conduction_spin_splitting_coefficient_α_eV_Å": 0.06}, "ground_state": {"method": "r²SCAN+rVV10", "program": "dft", "energy_above_hull_meV_per_atom": 79, "magnetic_order": "none"}, "notes_on_the_results": {"notes": ["Without the coupling, neither edge is a threefold level that lies clear of the other bands, so no split-off energy is given.", "Spins at the valence edge: the band's two branches lie 27 meV apart. The edge lies 0.124 Å⁻¹ from Γ, where time reversal makes them meet, and 3.8 meV higher than the band there. Near Γ they part by 2αk, with a linear coefficient α of 0.11 eV Å across [0 0 1] and next to nothing along it. The spins keep mostly to one axis, along [0 1 0]. Their component along it makes up 98% of their squared length, with each direction of k weighted by its splitting squared. But the spin–orbit field that splits the branches keeps less to one axis than the spins do, since they follow it more fully along some axes than along others. The field's share, which is the largest α² over the sum of α² along α's three principal axes, is 56%, and counts as the overall share. Rashba's pattern makes up 36% of the spins' squared length, with the same weights.", "Spins at the conduction edge: the band's two branches lie within 1 meV of each other. Near Γ they part by 2αk, with a linear coefficient α of 0.06 eV Å along [0 1 0], 0.05 along [1 0 0], and next to nothing at right angles to both. The spins circle round the point at right angles to k, in Rashba's pattern. Their component along any one axis makes up at most 62% of their squared length, with each direction of k weighted by its splitting squared. Rashba's pattern makes up 99% of the spins' squared length, with the same weights."]}, "run_times": {"this_property": ["r²SCAN single point, 2 runs (8 atoms): 16 s (48 k-points) and 30 s (144 k-points) on 4 vCPUs (Intel Xeon).", "r²SCAN single point with band energies, 2 runs (8 atoms, 48 k-points): 26 s (bands at 13 k-points) and 49 s (bands at 51 k-points) on 4 vCPUs (Intel Xeon).", "r²SCAN+SOC single point with band energies (8 atoms, 48 k-points, with a search for the band edges over many further k-points): 2.3 min on 16 vCPUs (AMD EPYC).", "Together these used 45 vCPU-minutes."]}}